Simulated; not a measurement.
{"formula": "Ag6InBi", "space_group": "Pmm2", "property": "Bader charges", "method": {"name": "r²SCAN, with Bader's analysis of the density", "program": "our DFT code", "known_error": "In our tests on over 100 crystals, our DFT code's and VASP's mean charges of an element differed by 0.01 e in the median, and by about 0.3 e at most, in perchlorates, where our DFT code's match a calculation with all the electrons."}, "notes": ["A Bader charge is not an oxidation state: in a salt it's usually smaller, and in an alloy it also counts how the atoms share the space.", "Our own script averages the atoms' charges, and gives any maximum of the density on a bond between two like atoms of a non-metal or metalloid to those atoms.", "Electrons between the atoms, as in an electride, count as an atom's unless the density has a maximum there.", "The values leave out spin–orbit coupling."], "values": {"mean_charges_e": {"Ag": -0.09, "In": 0.39, "Bi": 0.14}, "mean_basin_volumes_Å3": {"Ag": 18.7, "In": 19.3, "Bi": 24.3}}, "structure": {"cell": {"a": 4.821, "b": 6.184, "c": 5.223}, "sites": [["Ag", "1a", 0, 0, 0], ["Ag", "1d", 0.5, 0.5, 0.3688], ["Ag", "2g", 0, 0.2639, 0.541], ["Ag", "2h", 0.5, 0.2626, 0.8649], ["In", "1b", 0, 0.5, 0.0366], ["Bi", "1c", 0.5, 0, 0.3691]], "relaxed_in": "r²SCAN", "starting_structure": "a calculated one, made by putting other elements into a structure from the Materials Project or the Crystallography Open Database and relaxing it with the learned potential PET-OMat"}, "ground_state": {"method": "r²SCAN", "program": "our DFT code", "energy_above_hull_meV_per_atom": 47, "magnetic_order": "none"}, "run_times": {"this_property": ["Our DFT code, r²SCAN single point with Bader charges (8 atoms, 560 k-points): 34 s on 4 vCPUs (AMD EPYC)."]}}